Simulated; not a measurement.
{"formula": "CsPaTe2", "space_group": "R-3m", "property": "altermagnetism and spin splitting", "method": {"name": "r²SCAN+rVV10", "program": "dft", "known_error": "Its classing of a given order agreed with a second analysis for all 137 antiferromagnets in our tests, so it is as sure as the calculated order and structure."}, "notes": ["The values leave out spin–orbit coupling.", "The remaining notes are on the crystal's structure and ground state.", "Few compounds of Pa have been made, so a missing competing phase is likelier than usual.", "A partly filled 5f shell has several states in r²SCAN, and a calculation can end in one that is up to 0.1 eV per atom above the lowest, with another gap and another ranking of the magnetic orders. In our tests, r²SCAN's volumes for metals with moments on uranium, plutonium or americium ran from 6% too small to 15% too large.", "DFT can miss strong correlation in the 5f bands of protactinium, so the real states at the Fermi level may be quite different.", "r²SCAN+rVV10 can give a metal moments that are too large, or that the real one lacks, and can choose the wrong order."], "caution": "The crystal's structure or ground state is in some doubt; see the notes after the results.", "values": {"is_altermagnet": false, "largest_spin_moment_within_a_sphere_μB": 1.49}, "structure": {"cell": {"a": 4.452, "c": 27.306}, "sites": [["Cs", "3a", 0, 0, 0], ["Pa", "3b", 0, 0, 0.5], ["Te", "6c", 0, 0, 0.2332]], "relaxed_in": "r²SCAN+rVV10", "starting_structure": "a calculated one from the Open Quantum Materials Database"}, "ground_state": {"method": "r²SCAN+rVV10", "program": "dft", "energy_above_hull_meV_per_atom": 26, "magnetic_order": "antiferromagnetic", "kind_of_order_is_decided_in_this_method": false}, "notes_on_the_results": {"notes": ["In the calculated order, spins are parallel out to 8.90 Å, and opposed in all of the Pa–Pa pairs at 9.46 Å and in all at 10.45 Å. The real crystal's pattern can be another.", "It isn't an altermagnet, since a translation takes one spin's atoms to the other's, which makes the two spins' bands the same at every k-point. None of the orders that were searched is one.", "The remaining notes are on the crystal's structure and ground state.", "The moments on protactinium are the spins alone, without the orbital moment, which opposes the spin and is usually as large or larger. The real moments on protactinium, and their order, may be quite different, and in many such metals they vanish.", "The magnetic order is undecided, since the lowest states are too close to rank with confidence.", "A distortion to a lower symmetry strains the crystal by up to 2.3%, which is averaged out in the structure that is given.", "Spin–orbit coupling takes the ground state's density of states at the Fermi level from 0.41 to 0.50 per eV per atom."]}}